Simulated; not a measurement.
{"formula": "La2MgWO6", "space_group": "P-1", "property": "lattice thermal conductivity", "of": {"temperature_K": 300}, "method": {"name": "harmonic phonons by finite displacements in r²SCAN+U", "program": "Our DFT code for the forces and phonopy 4.13 for the interpolation, with our own scripts for the force constants and sums", "known_error": "In our tests of r²SCAN, 11 of 136 crystals with a measured structure had an imaginary mode, and in 7 crystals whose lowest mode was at 20i to 73i cm⁻¹, VASP's lay within 9 cm⁻¹ of it."}, "notes": ["Wavevectors q are in the reciprocal axes of the conventional cell.", "The values leave out spin–orbit coupling.", "The remaining notes are on the crystal's structure and ground state.", "The gap in r²SCAN+U may be too narrow, but a U on Mo or W can also open a gap in a crystal that is really a metal.", "The magnetic orders were compared without spin–orbit coupling, which is strong on W, and can change which is lowest.", "r²SCAN+U can choose the wrong magnetic order, or give one to a crystal that really has none."], "caution": "Some of these results are doubtful; see the notes after them.", "structure": {"cell": {"a": 5.553, "b": 5.602, "c": 5.624, "alpha": 61.64, "beta": 61.52, "gamma": 60.45}, "sites": [["La", "2i", 0.2486, 0.2612, 0.237], ["Mg", "1a", 0, 0, 0], ["W", "1h", 0.5, 0.5, 0.5], ["O", "2i", 0.19, 0.3081, 0.8019], ["O", "2i", 0.2507, 0.8393, 0.6523], ["O", "2i", 0.3184, 0.7055, 0.1858]], "relaxed_in": "r²SCAN+U (U = 3 eV on W)", "starting_structure": "a calculated one from the Alexandria database"}, "values": {"conductivity_W_per_m_K": null}, "ground_state": {"method": "r²SCAN+U", "program": "our DFT code", "energy_above_hull_meV_per_atom": 40, "magnetic_order": "antiferromagnetic"}, "notes_on_the_results": {"notes": ["No conductivity was calculated, since the Boltzmann equation needs every phonon to be real.", "There are imaginary modes at 1 of the 8 wavevectors that were calculated. The lowest calculated mode is 69i cm⁻¹ at q = (0, 1/2, 1/2). It has 53% of its kinetic energy on La and 47% on O. O moves furthest. So the crystal would distort at 0 K, unless zero-point motion prevents it. Heat can make such a structure stable, which harmonic phonons can't show.", "The remaining notes are on the crystal's structure and ground state.", "The lowest calculated mixture of competing phases rests on the fitted energy of W, with which that metal's compounds are usually off by 0.1 eV for each of its atoms, and seldom by over 0.3. Alloys and other metal-rich compounds of W are left out in r²SCAN+U, and one of them might lower the mixture."]}, "run_times": {"this_property": ["Our DFT code, r²SCAN+U single point, 151 runs (spin-polarised): from 16 s (20 atoms, 108 k-points) to 3.4 min (40 atoms, 54 k-points) on 16 vCPUs, summing to 3.0 h.", "Our DFT code, PBEsol+U single point, 4 runs (20 atoms, spin-polarised): from 8 s (24 k-points, light settings) to 22 s (36 k-points) on 4 vCPUs (Intel Xeon), summing to 53 s.", "Our DFT code, PBEsol+U single point (20 atoms, 150 k-points, spin-polarised): 19 s on 16 vCPUs (Intel Xeon).", "Our DFT code, PBEsol+U search for the lowest filling of the orbitals, 2 runs (20 atoms, 12 k-points, spin-polarised, light settings): 11 to 68 s each on 4 vCPUs (Intel Xeon).", "Our DFT code, PBEsol+U relaxation (20 atoms, 36 k-points, spin-polarised, 7 steps): 16 s on 16 vCPUs (AMD EPYC).", "Our DFT code, PBEsol+U single point with band energies, 2 runs (20 atoms, 150 k-points, spin-polarised): 25 s (bands at 51 k-points) and 40 s (bands at 142 k-points) on 16 vCPUs.", "Our DFT code, PBEsol+U DFPT permittivity and Born charges with their ground state (20 atoms, 60 k-points, further k-points of its own for the field's response, spin-polarised): 4.5 min on 16 vCPUs (Intel Xeon).", "phonopy, phonon spectrum and thermal properties from given force constants (10 atoms): 3 s on 4 vCPUs (AMD EPYC).", "phonopy, phonon density of states from given force constants (10 atoms): 2 s on 4 vCPUs (AMD EPYC).", "Together these used 50 vCPU-hours."]}}